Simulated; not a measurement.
{"formula": "Zr5Au3", "space_group": "P6_3/mcm", "property": "electric field gradients and quadrupole couplings", "method": {"name": "r²SCAN", "program": "dft", "known_error": "These runs use the DFT code's usual PAW data, as the ground state did."}, "notes": ["The gradients are for atoms at rest. Vzz is the tensor's principal value of largest size. A coupling is the size of eQVzz/h, for the isotope's tabulated quadrupole moment Q (Stone, IAEA, INDC(NDS)-0833, 2021). A site's number counts its element's sites in the structure's order.", "Spin–orbit coupling is left out, which can move the gradients at and beside Au. In our tests it moved some heavy elements' by next to nothing, and Bi's in Bi₂Se₃ by over half.", "The gradients are those of the magnetic state, whose order, uneven filling of the orbitals or slight distortion can give a site a gradient or an asymmetry that the structure's symmetry forbids. Where it makes a site's atoms differ, the largest is given. An NQR line leaves out the hyperfine field of that order, which would split it."], "caution": "Some of these results are doubtful; see the notes after them.", "values": {"sites": {"Zr1": {"Vzz_1e21_V_per_m2": 14.4, "asymmetry": 0.0, "isotope": "91Zr", "quadrupole_coupling_size_MHz": 61.2, "highest_NQR_line_MHz": 18.3}, "Zr2": {"Vzz_1e21_V_per_m2": -7.37, "asymmetry": 0.3, "isotope": "91Zr", "quadrupole_coupling_size_MHz": 31.3, "highest_NQR_line_MHz": 9.24}, "Au": {"Vzz_1e21_V_per_m2": 21.5, "asymmetry": 0.28, "Vzz_axis": "along c", "isotope": "197Au", "quadrupole_coupling_size_MHz": 284, "highest_NQR_line_MHz": 144}}}, "structure": {"cell": {"a": 8.481, "c": 5.348}, "sites": [["Zr", "4d", "1/3", "2/3", 0], ["Zr", "6g", 0.2439, 0, 0.25], ["Au", "6g", 0.6028, 0, 0.25]], "relaxed_in": "r²SCAN", "starting_structure": "a calculated one from the Alexandria database"}, "ground_state": {"method": "r²SCAN", "program": "dft", "energy_above_hull_meV_per_atom": 27, "magnetic_order": "ferromagnetic", "kind_of_order_is_decided_in_this_method": false}, "notes_on_the_results": {"notes": ["By Löwdin's projections in the DFT code, Au's d orbitals hold 9.46 electrons, and dxy + dx²−y² − (dxz + dyz)/2 − dz² is −0.03, with z along the axis of Vzz. These counts move charge from anions to cations, so they compare only between sites with like neighbours, and to about 0.03 electron. A positive imbalance makes Vzz more positive, but uneven p orbitals, which aren't counted, often outweigh it.", "The gradient at Au is less sure than the known error says. Those of linear gold(I) were 11 to 38% too small, and those of square-planar gold(III) up to 1.9 mm/s off, most of all where the measured one is near zero.", "At Zr1 and Zr2, a coarser mesh of k-points may change the gradient by up to a quarter, or by 0.04 × 10²¹ V/m² where it is small.", "The remaining notes are on the crystal's structure and ground state.", "The magnetic order is undecided, since the lowest states are too close to rank with confidence. DFT often gives a metal weak moments that the real one lacks, so this one's may not be real."]}, "run_times": {"this_property": ["r²SCAN single point with electric field gradients (16 atoms, 768 k-points, spin-polarised): 3.1 min on 16 vCPUs (Intel Xeon).", "r²SCAN single point with electric field gradients on a coarser k-mesh as a check (16 atoms, 324 k-points, spin-polarised): 5.3 min on 4 vCPUs (Intel Xeon).", "r²SCAN single point (16 atoms, 324 k-points, spin-polarised): 49 s on 16 vCPUs (Intel Xeon).", "Together these used 84 vCPU-minutes."]}}